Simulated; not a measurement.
{"formula": "CuScSnS3", "space_group": "Cmcm", "property": "band gap", "method": {"name": "HSE06, without phonons or spin–orbit coupling, but for the values that name the coupling", "program": "dft", "known_error": "In our tests on 80 compounds of Cu or Ag, HSE06 missed the measured gap by 0.35 eV on average, and was usually too narrow."}, "notes": ["The change that spin–orbit coupling makes to the gap is from HSE06 made self-consistent with it.", "Coordinates of k are in the reciprocal axes of the conventional cell."], "values": {"band_gap_eV": 1.57, "gap_type": "indirect", "valence_top_at": "Γ", "conduction_bottom_at": "zone-boundary point k = (0.5, 0.5, 0)", "least_direct_gap_eV": 2.18, "least_direct_gap_at": "Γ", "band_gap_with_spin_orbit_eV": 1.54, "least_direct_gap_with_spin_orbit_eV": 2.17}, "structure": {"cell": {"a": 3.771, "b": 12.727, "c": 9.72}, "sites": [["Cu", "4c", 0, 0.4692, 0.25], ["Sc", "4a", 0, 0, 0], ["Sn", "4c", 0, 0.7513, 0.25], ["S", "4c", 0, 0.0772, 0.25], ["S", "8f", 0, 0.3651, 0.0594]], "relaxed_in": "r²SCAN", "starting_structure": "a calculated one from the Open Quantum Materials Database"}, "ground_state": {"method": "r²SCAN", "program": "dft", "energy_above_hull_meV_per_atom": 55, "band_gap_eV": 1.02, "band_gap_with_spin_orbit_eV": 1.0, "magnetic_order": "none"}, "run_times": {"this_property": ["HSE06 single point (12 atoms, 96 k-points): 19 s on 16 vCPUs (AMD EPYC).", "HSE06 single point with band energies (12 atoms, 20 k-points, bands at 1 k-point): 10 s on 16 vCPUs (AMD EPYC).", "HSE06+SOC single point with band energies (12 atoms, 20 k-points, bands at 1 k-point): 73 s on 16 vCPUs (AMD EPYC).", "Together these used 27 vCPU-minutes."]}}